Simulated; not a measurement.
{"material": "amorphous Ge₈Sb₈Te₈₄", "nominal_atomic_percent": {"Ge": 8.0, "Sb": 8.0, "Te": 84.0}, "how_its_cells_were_made": "A learned potential (a NEP) cooled 6 melts of about 100 atoms (starting temperature 1200 K) at 0.7 to 2.1 K/ps, under 0.3 GPa, and another, PET-MAD, annealed them. VASP, in r²SCAN+rVV10 without spin, then relaxed each glass's atoms and volume at 0 K. The melts were cooled under a load, which was chosen to bring six trial glasses near their measured densities. So fast a quench leaves more disorder than a real glass has, and the composition may really crystallise or unmix.", "cell": "Number 5 of 6. One cell's values scatter about the glass's.", "atoms_in_the_cell": {"Ge": 8, "Sb": 8, "Te": 84}, "structure": {"method": "A learned potential's quench, last relaxed in r²SCAN+rVV10 by our DFT code.", "cubic_cell_side_angstrom": 15.335, "positions_angstrom": {"Ge": [[7.41, 12.7, 9.71], [10.4, 4.27, 14.31], [12.64, 14.17, 8.22], [10.08, 8.29, 13.71], [4.92, 11.36, 7.07], [5.39, 4.31, 7.87], [7.83, 12.38, 2.74], [11.29, 13.97, 2.23]], "Sb": [[5.12, 15.02, 1.82], [2.64, 8.96, 2.52], [2.66, 3.8, 10.74], [1.19, 13.04, 8.09], [0.84, 4.05, 5.49], [12.34, 10.62, 0.74], [5.25, 1.77, 13.83], [10.65, 7.3, 1.96]], "Te": [[1.39, 10.83, 11.42], [5.87, 1.99, 8.93], [8.98, 5.0, 2.19], [15.02, 6.88, 11.35], [2.87, 4.96, 8.03], [13.01, 1.59, 14.6], [12.21, 0.48, 3.86], [9.26, 14.54, 9.92], [9.48, 15.17, 0.73], [0.55, 6.29, 14.74], [4.31, 6.66, 13.77], [12.88, 12.32, 10.08], [0.25, 1.31, 6.01], [10.84, 10.86, 7.61], [9.86, 1.84, 4.23], [5.49, 6.87, 2.56], [13.72, 8.67, 2.34], [9.09, 6.01, 7.96], [11.31, 3.0, 1.07], [6.84, 12.48, 12.23], [11.71, 4.84, 4.78], [10.27, 13.64, 7.1], [8.12, 2.68, 10.69], [5.57, 13.68, 8.11], [6.73, 14.36, 4.04], [14.21, 13.49, 6.2], [5.74, 4.11, 5.28], [7.22, 10.41, 6.15], [5.05, 10.4, 15.14], [0.31, 9.9, 3.9], [3.93, 7.72, 4.7], [13.34, 13.77, 12.4], [4.0, 11.61, 2.64], [5.88, 8.81, 12.9], [7.88, 10.27, 9.02], [3.15, 15.14, 11.35], [3.23, 6.53, 11.2], [12.74, 1.14, 9.45], [4.29, 9.7, 9.04], [10.8, 2.63, 12.37], [15.17, 1.39, 1.13], [0.93, 9.07, 14.72], [8.34, 6.13, 5.27], [3.13, 0.8, 3.52], [10.56, 10.41, 12.18], [2.7, 12.15, 5.84], [1.22, 12.51, 14.85], [15.18, 4.08, 11.17], [10.97, 12.75, 13.6], [13.1, 10.61, 5.98], [7.95, 4.97, 14.96], [6.3, 4.01, 12.37], [0.05, 10.36, 8.97], [14.03, 4.11, 3.53], [2.01, 0.86, 8.07], [4.75, 1.47, 5.67], [6.45, 2.11, 1.05], [3.83, 12.52, 13.8], [7.48, 15.28, 12.07], [8.7, 7.26, 11.74], [15.11, 7.23, 5.97], [11.92, 6.49, 14.32], [9.7, 8.49, 4.54], [14.62, 5.0, 7.62], [10.26, 11.95, 3.53], [6.55, 6.39, 8.94], [7.91, 12.93, 0.19], [13.63, 13.0, 1.55], [10.9, 5.78, 10.81], [0.58, 0.58, 10.56], [12.12, 3.01, 7.34], [2.0, 8.6, 7.85], [12.85, 7.46, 9.73], [1.48, 0.69, 14.39], [3.4, 12.42, 10.18], [6.66, 10.12, 3.23], [1.45, 5.75, 1.96], [4.01, 4.67, 1.73], [1.76, 13.3, 2.12], [12.22, 7.76, 5.89], [9.63, 1.51, 6.94], [2.77, 3.19, 13.99], [8.8, 8.88, 0.57], [13.79, 9.79, 13.73]]}}, "density": {"method": "The volume that VASP's r²SCAN+rVV10 gave after the learned potential's quench.", "known_error": "It was about 4% under the measured density in 32 chalcogenide glasses and films.", "g_per_cm3": 5.65}, "thermal_conductivity": {"method": "Calculated by the harmonic theory of Allen and Feldman, in r²SCAN+rVV10 without spin, by our plane-wave PAW DFT code. That relaxed the cell's atoms again at its volume, to 0.003 eV/Å, and found its force constants by perturbation theory, at 300 eV and Γ. They were interpolated to 4×4×4 wavevectors. The long-ranged forces of the Born charges are left out in this cell, where the filled and empty levels at that k-point, which may be a defect's, lie within 0.5 eV, and the levels there are smeared by 0.05 eV. A mode's diffusivity sums its couplings to the others by the heat flux, and we gave that sum's delta function a Gaussian's standard deviation of 0.25 meV, which is four spacings of the lower half of the modes. The modes have Bose–Einstein statistics, and the structure is frozen at every temperature. Anharmonicity, the long free paths of sound waves, any electrons' heat and a film's interfaces are left out.", "known_error": "It usually reads low, and it failed its check on changes. For about 35 chalcogenide glasses and films at room temperature, it gave a median of about 0.75 of the measured value, and 0.6 to 1.15 for eight in ten. Most bulk selenides read about 0.7, as did Ge₂Sb₂Te₅, the best-measured film, while one laboratory's films and two Te-rich glasses mostly read high. It followed the changes among bulk Ge–Ga–Se glasses, but among like tellurides it did worse than assuming none. Other temperatures are unchecked, and many such glasses soften or crystallise below 600 K.", "at_300_k_w_per_m_k": 0.125, "along_x_y_and_z_at_300_k_w_per_m_k": [0.125, 0.124, 0.127], "by_temperature_w_per_m_k": {"100 K": 0.119, "150 K": 0.123, "200 K": 0.124, "250 K": 0.125, "300 K": 0.125, "400 K": 0.126, "500 K": 0.126, "600 K": 0.126}}, "notes_on_the_results": {"remarks": ["1 of the 6 melts showed Bragg peaks at first, and ended amorphous only when cooled again, faster."]}, "run_times": ["r²SCAN+rVV10 relaxation, perturbation theory and Allen–Feldman sums in our DFT code (100 atoms): 4,040 s on 16 vCPUs (AMD EPYC)."]}